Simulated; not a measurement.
{"formula": "La6Cu2Au", "space_group": "Immm", "property": "electric field gradients and quadrupole couplings", "method": {"name": "r²SCAN", "program": "dft", "known_error": "These runs use's own PAW data, which differ from the ground state's."}, "notes": ["The gradients are for atoms at rest. Vzz is the tensor's principal value of largest size. A coupling is the size of eQVzz/h, for the isotope's tabulated quadrupole moment Q (Stone, IAEA, INDC(NDS)-0833, 2021). A site's number counts its element's sites in the structure's order.", "Spin–orbit coupling is left out, which can move the gradients at and beside Au. In our tests it moved some heavy elements' by next to nothing, and Bi's in Bi₂Se₃ by over half."], "caution": "Some of these results are doubtful; see the notes after them.", "values": {"sites": {"La1": {"Vzz_1e21_V_per_m2": 10.6, "asymmetry": 0.46, "isotope": "139La", "quadrupole_coupling_size_MHz": 52.8, "highest_NQR_line_MHz": 11.1}, "La2": {"Vzz_1e21_V_per_m2": 5.51, "asymmetry": 0.18, "isotope": "139La", "quadrupole_coupling_size_MHz": 27.5, "highest_NQR_line_MHz": 5.87}, "La3": {"Vzz_1e21_V_per_m2": -11.4, "asymmetry": 0.02, "isotope": "139La", "quadrupole_coupling_size_MHz": 56.7, "highest_NQR_line_MHz": 12.1}, "Cu1": {"Vzz_1e21_V_per_m2": 0.95, "asymmetry": 0.88, "isotope": "63Cu", "quadrupole_coupling_size_MHz": 5.08, "highest_NQR_line_MHz": 2.85}, "Cu2": {"Vzz_1e21_V_per_m2": -4.39, "asymmetry": 0.02, "isotope": "63Cu", "quadrupole_coupling_size_MHz": 23.4, "highest_NQR_line_MHz": 11.7}, "Au1": {"Vzz_1e21_V_per_m2": -12.1, "asymmetry": 0.91, "Vzz_axis": "along a", "isotope": "197Au", "quadrupole_coupling_size_MHz": 160, "highest_NQR_line_MHz": 90.1}, "Au2": {"Vzz_1e21_V_per_m2": 17.3, "asymmetry": 0.05, "Vzz_axis": "along b", "isotope": "197Au", "quadrupole_coupling_size_MHz": 229, "highest_NQR_line_MHz": 114}}}, "structure": {"cell": {"a": 9.918, "b": 10.289, "c": 10.403}, "sites": [["La", "8l", 0, 0.3169, 0.2513], ["La", "8m", 0.1925, 0, 0.1694], ["La", "8n", 0.2732, 0.33, 0], ["Cu", "4g", 0, 0.1479, 0], ["Cu", "4i", 0, 0, 0.3806], ["Au", "2b", 0, 0.5, 0.5], ["Au", "2d", 0.5, 0, 0.5]], "relaxed_in": "r²SCAN", "starting_structure": "a calculated one from the Alexandria database"}, "ground_state": {"method": "r²SCAN", "program": "dft", "energy_above_hull_meV_per_atom": 48, "magnetic_order": "none"}, "notes_on_the_results": {"notes": ["By Löwdin's projections in the DFT code, Au1's d orbitals hold 9.56 electrons, and dxy + dx²−y² − (dxz + dyz)/2 − dz² is −0.02, with z along the axis of Vzz; Au2's d orbitals hold 9.56 electrons, and dxy + dx²−y² − (dxz + dyz)/2 − dz² is +0.01, with z along the axis of Vzz. These counts move charge from anions to cations, so they compare only between sites with like neighbours, and to about 0.03 electron. A positive imbalance makes Vzz more positive, but uneven p orbitals, which aren't counted, often outweigh it.", "The gradient at Au1 and Au2 is less sure than the known error says. Those of linear gold(I) were 11 to 38% too small, and those of square-planar gold(III) up to 1.9 mm/s off, most of all where the measured one is near zero.", "At La1, La2, La3, Cu1 and Cu2, a coarser mesh of k-points may change the gradient by up to a quarter, or by 0.04 × 10²¹ V/m² where it is small.", "Where the asymmetry is near 1, Vzz's sign and axis say little."]}, "run_times": {"this_property": ["r²SCAN single point with electric field gradients (18 atoms, 384 k-points): 2.1 min on 4 vCPUs (Intel Xeon).", "r²SCAN single point with electric field gradients on a coarser k-mesh as a check (18 atoms, 192 k-points): 3.0 min on 4 vCPUs (Intel Xeon).", "r²SCAN single point (18 atoms, 192 k-points): 69 s on 16 vCPUs (Intel Xeon).", "Together these used 39 vCPU-minutes."]}}